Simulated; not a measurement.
{"formula": "KYHgS3", "space_group": "Cmcm", "property": "spin–orbit splittings at the band edges", "method": {"name": "r²SCAN with spin–orbit coupling", "program": "dft", "known_error": "In our tests on 11 semiconductors with no atom heavier than tellurium, r²SCAN's split-off energies were typically 5% under the measured ones (in Carrier and Wei, arXiv:cond-mat/0403409), while its gaps are usually too narrow, and its spin splittings have had only one test against measurement (Sakano et al., arXiv:1205.3005)."}, "notes": ["The bands, and so the gap, were made self-consistent with spin–orbit coupling, with no atom moved.", "The crystal has an inversion, which with time reversal keeps every level twofold, so no band's spins are split.", "The remaining notes are on the crystal's structure and ground state.", "The gap in r²SCAN+rVV10 is typically 20 to 30% too narrow, by our tests."], "values": {"r²SCAN_gap_without_the_coupling_eV": 2.28, "r²SCAN_gap_with_the_coupling_eV": 2.25, "valence_top_at": "Γ", "conduction_bottom_at": "Γ", "valence_spin_splitting_meV": 0, "valence_spin_splitting_coefficient_α_eV_Å": 0, "conduction_spin_splitting_meV": 0, "conduction_spin_splitting_coefficient_α_eV_Å": 0}, "structure": {"cell": {"a": 4.077, "b": 14.09, "c": 10.627}, "sites": [["K", "4c", 0, 0.2633, 0.25], ["Y", "4a", 0, 0, 0], ["Hg", "4c", 0, 0.5557, 0.25], ["S", "4c", 0, 0.936, 0.25], ["S", "8f", 0, 0.3699, 0.5414]], "relaxed_in": "r²SCAN+rVV10", "starting_structure": "a calculated one from the Alexandria database"}, "ground_state": {"method": "r²SCAN+rVV10", "program": "dft", "energy_above_hull_meV_per_atom": 68, "magnetic_order": "none"}, "notes_on_the_results": {"notes": ["Without the coupling, neither edge is a threefold level that lies clear of the other bands, so no split-off energy is given."]}, "run_times": {"this_property": ["r²SCAN single point, 2 runs (12 atoms): 19 s (48 k-points) and 30 s (144 k-points) on 4 vCPUs (Intel Xeon).", "r²SCAN single point with band energies, 2 runs (12 atoms, 48 k-points): 15 s (bands at 4 k-points) and 37 s (bands at 52 k-points) on 4 vCPUs (Intel Xeon).", "r²SCAN+SOC single point with band energies (12 atoms, 48 k-points, with a search for the band edges over many further k-points): 19 s on 16 vCPUs (Intel Xeon).", "Together these used 12 vCPU-minutes."]}}